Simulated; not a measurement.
{"material": "amorphous Al₆₄Na₂₆Si₁₀ oxide", "nominal_atomic_percent": {"Al": 27.95, "Na": 11.35, "O": 56.33, "Si": 4.37}, "how_its_cells_were_made": "The learned potential PET-MAD-S 1.6 cooled 6 melts of about 99 atoms (starting temperature 3300 to 3900 K) at 73 to 86 K/ps, with its pressure corrected to DFT's, to 45% of their starting temperature, and then to 300 K in a few ps. VASP, in r²SCAN+rVV10 without spin, then relaxed each glass's atoms and volume at 0 K. Springs kept the hot anions from pairing. So fast a quench leaves more disorder than a real glass has, and the composition may really crystallise or unmix.", "cells": 6, "density": {"method": "The volume that VASP's r²SCAN+rVV10 gave after the learned potential's quench.", "known_error": "It was 4% from the measured density (root mean square) in 45 oxide glasses and dense films.", "g_per_cm3": 2.75}, "thermal_conductivity": {"method": "Calculated by the harmonic theory of Allen and Feldman, in r²SCAN+rVV10 without spin, by our plane-wave PAW DFT code. That relaxed each cell's atoms again at its volume, to 0.003 eV/Å, and found its force constants by perturbation theory, at 500 eV and Γ. They were interpolated to 4×4×4 wavevectors, with the long-ranged forces of the Born charges. A mode's diffusivity sums its couplings to the others by the heat flux, and we gave that sum's delta function a Gaussian's standard deviation of 1.3 to 1.4 meV, which is four spacings of the lower half of the modes. The modes have Bose–Einstein statistics, and the structure is frozen at every temperature. Anharmonicity, the long free paths of sound waves, any electrons' heat and a film's interfaces are left out.", "known_error": "It usually reads low, and it failed its check on films. For about 55 bulk oxide glasses at room temperature, it gave a median 0.8 of the measured value, and 0.65 to 1.1 for eight in ten. About a quarter of those were measured as diffusivities, which we multiplied by our own heat capacities. For 19 oxide and nitride films the median was 0.8 too, but that range was 0.5 to 1.6, and it predicted the changes between one laboratory's films no better than assuming none. In–Zn and In–Ga–Zn oxides read 0.45 to 0.75, and no oxide of Hf or Zr could be checked. Other temperatures are nearly unchecked, and the cold values can be much lower still, as Si₃N₄'s was at 100 K.", "numerical_tests": "In tests on three to fourteen oxide cells each, other k-points, a higher cutoff or HSE06 moved the value at 300 K by under 2%. Twice the atoms moved Al₂O₃'s by 2%, and SiO₂'s by −1 ± 8%. VASP's force constants, with our own sum, agreed within 3% in two cells.", "at_300_k_w_per_m_k": 1.09, "its_standard_error_over_the_cells": 0.02, "by_cell_at_300_k_w_per_m_k": {"1": 1.11, "2": 1.05, "3": 1.06, "4": 1.15, "5": 1.13, "6": 1.06}, "thermal_diffusivity_at_300_k_mm2_per_s": 0.482, "by_temperature_w_per_m_k": {"100 K": 0.501, "150 K": 0.732, "200 K": 0.894, "250 K": 1.01, "300 K": 1.09, "400 K": 1.2, "500 K": 1.26, "600 K": 1.3}}, "minimum_thermal_conductivity": {"method": "Cahill and Pohl's formula, for comparison, with the speeds of sound from Voigt's averages of VASP's r²SCAN+rVV10 elastic constants. For those a learned potential proposed how the ions follow a strain.", "known_error": "For about 75 oxides and nitrides, the value at 300 K was a median 1.0 times the measured one, and 0.7 to 1.6 for eight in ten. Such cells' Young's moduli average about a fifth under the measured ones, so the speeds are probably a tenth low.", "longitudinal_and_transverse_speeds_km_per_s": [6.55, 3.7], "at_300_k_w_per_m_k": 1.2, "at_high_temperature_w_per_m_k": 1.5}, "thermodynamics": {"method": "Our harmonic sums over the same r²SCAN+rVV10 modes of our DFT code, at constant volume.", "known_error": "They weren't checked against measurements. They leave out anharmonicity, expansion, the glass transition and the configurational entropy.", "heat_capacity_j_per_g_k": {"100 K": 0.303, "150 K": 0.476, "200 K": 0.618, "250 K": 0.732, "300 K": 0.823, "400 K": 0.95, "500 K": 1.03, "600 K": 1.08}, "vibrational_entropy_at_300_k_j_per_k_and_mole_of_atoms": 16.0, "zero_point_energy_mev_per_atom": 85.3}, "vibrations": {"method": "Our sums over the same harmonic r²SCAN+rVV10 modes and Allen–Feldman diffusivities of our DFT code, with the cells pooled. A participation ratio is 1 where all atoms share a mode's energy equally.", "known_error": "They weren't checked against measurements. In four cells of various glasses, VASP's wavenumbers agreed within about 5 cm⁻¹ (root mean square). So small a cell describes the lowest band poorly, and overstates a localised mode's participation ratio.", "columns": ["per cent of the modes", "their mean diffusivity in mm²/s", "per cent of the conductivity at 300 K", "their mean participation ratio at Γ", "per cent of the infrared intensity at Γ, by the Born charges of every cell"], "by_wavenumber_per_cm": {"0 to 100": [5.2, 0.777, 12.4, 0.22, 1.0], "100 to 200": [15.5, 0.581, 26.6, 0.35, 2.7], "200 to 300": [15.7, 0.561, 24.2, 0.44, 4.8], "300 to 400": [13.8, 0.502, 17.0, 0.47, 7.9], "400 to 500": [10.2, 0.368, 8.0, 0.44, 7.5], "500 to 600": [7.9, 0.304, 4.3, 0.34, 8.3], "600 to 700": [9.1, 0.268, 3.5, 0.31, 16.5], "700 to 800": [7.4, 0.222, 1.9, 0.24, 15.2], "800 to 900": [6.1, 0.179, 1.0, 0.14, 16.7], "900 to 1000": [6.0, 0.198, 0.8, 0.13, 12.8], "1000 to 1100": [2.6, 0.155, 0.2, 0.05, 5.6], "1100 to 1200": [0.4, 0.083, 0.0, 0.03, 1.2]}}, "dielectric_response": {"method": "Perturbation theory in r²SCAN+rVV10 by our DFT code, on a shifted 2×2×2 mesh, with the ions' part from the harmonic modes at Γ. One soft mode can dominate that part in a cell, so these are medians over every cell.", "known_error": "These weren't themselves checked against measurements. In 356 oxide cells both constants were a median 2% above those of a method in VASP, whose static constant erred by about 25% against measured oxides. That one was 1.6 to 1.8 times too high for five of nine films with much La or Zr, and only 0.4 to 0.6 of the four highest measured constants, those of Nb₂O₅, SrTa₂O₆, LaLuO₃ and a bismuth borate.", "electronic_dielectric_constant": 2.53, "static_dielectric_constant": 7.3, "mean_born_charges_e": {"Al": 2.57, "Na": 1.08, "O": -1.73, "Si": 3.0}}, "run_times": ["r²SCAN+rVV10 relaxation, perturbation theory with a field and Allen–Feldman sums in our DFT code, 6 runs (96 to 101 atoms): 363 to 487 s each on 16 vCPUs (AMD EPYC)."]}